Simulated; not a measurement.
{"formula": "MnIn2SbSe6", "space_group": "C2/c", "property": "electric field gradients and quadrupole couplings", "method": {"name": "r²SCAN+rVV10", "program": "dft", "known_error": "In our tests on 74 crystals, none a known magnet or with a U, 83 quadrupole couplings lay typically 10% from the measured ones, but small ones can be far off, and in four salts with nearly degenerate d orbitals Fe's Mössbauer splittings were mostly 1.6 to 3 times too large."}, "notes": ["The gradients are for atoms at rest. Vzz is the tensor's principal value of largest size. A coupling is the size of eQVzz/h, for the isotope's tabulated quadrupole moment Q (Stone, IAEA, INDC(NDS)-0833, 2021). A site's number counts its element's sites in the structure's order.", "Spin–orbit coupling is left out, which can move the gradients at and beside In and Sb. In our tests it moved some heavy elements' by next to nothing, and Bi's in Bi₂Se₃ by over half.", "The gradients are those of the magnetic state, whose order, uneven filling of the orbitals or slight distortion can give a site a gradient or an asymmetry that the structure's symmetry forbids. Where it makes a site's atoms differ, the largest is given. An NQR line leaves out the hyperfine field of that order, which would split it.", "The remaining notes are on the crystal's structure and ground state.", "Without a U, r²SCAN+rVV10 can turn an insulating sulfide or selenide with moments into a metal, as r²SCAN did GaV₄S₈ in our tests, though most such metals had no gap in HSE06 either.", "r²SCAN+rVV10 can give a metal moments that are too large, or that the real one lacks, and can choose the wrong order."], "caution": "Some of these results are doubtful; see the notes after them.", "structure": {"cell": {"a": 12.813, "b": 12.193, "c": 6.955, "beta": 101.28}, "sites": [["Mn", "4e", 0, 0.2431, 0.25], ["In", "8f", 0.1727, 0.09, 0.7939], ["Sb", "4e", 0, 0.5962, 0.25], ["Se", "8f", 0.116, 0.4032, 0.1403], ["Se", "8f", 0.1249, 0.2635, 0.5817], ["Se", "8f", 0.1306, 0.1011, 0.1408]], "relaxed_in": "r²SCAN+rVV10", "starting_structure": "a calculated one from the Alexandria database"}, "values": {"sites": {"Mn": {"Vzz_1e21_V_per_m2": -0.08, "asymmetry": 0.28, "isotope": "55Mn", "quadrupole_coupling_size_MHz": 0.664, "highest_NQR_line_MHz": 0.196}, "In": {"Vzz_1e21_V_per_m2": 6.33, "asymmetry": 0.28, "isotope": "115In", "quadrupole_coupling_size_MHz": 118, "highest_NQR_line_MHz": 19.6}, "Sb": {"Vzz_1e21_V_per_m2": 1.26, "asymmetry": 0.32, "Vzz_axis": "at 71° to its shortest bond (to Se)", "isotope": "121Sb", "quadrupole_coupling_size_MHz": 16.6, "highest_NQR_line_MHz": 4.87}, "Se1": {"Vzz_1e21_V_per_m2": 9.32, "asymmetry": 0.13}, "Se2": {"Vzz_1e21_V_per_m2": -17.7, "asymmetry": 0.56}, "Se3": {"Vzz_1e21_V_per_m2": -28.0, "asymmetry": 0.26}}}, "ground_state": {"method": "r²SCAN+rVV10", "program": "dft", "energy_above_hull_meV_per_atom": 89, "magnetic_order": "ferromagnetic"}, "notes_on_the_results": {"notes": ["By Löwdin's projections, Sb's p orbital along the axis of Vzz holds 0.80 electrons, and the two across it 0.81 each on average. These counts move charge from anions to cations, so they compare only between sites with like neighbours, and to about 0.03 electron. In our tests an imbalance of under 0.2 electron followed the gradient poorly.", "At Mn, In, Se1, Se2 and Se3, a coarser mesh of k-points may change the gradient by up to a quarter, or by 0.04 × 10²¹ V/m² where it is small."]}, "run_times": {"this_property": ["r²SCAN+rVV10 single point with electric field gradients, 2 runs (20 atoms, spin-polarised): 82 s (196 k-points) and 3.7 min (405 k-points) on 16 vCPUs (AMD EPYC).", "r²SCAN+rVV10 single point (20 atoms, 192 k-points, spin-polarised): 4.9 min on 16 vCPUs (Intel Xeon).", "Together these used 2.6 vCPU-hours."]}}